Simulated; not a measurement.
{"formula": "Ba5SrPt3", "space_group": "P2/m", "property": "electric field gradients and quadrupole couplings", "method": {"name": "r²SCAN", "program": "dft", "known_error": "These runs use's own PAW data, which differ from the ground state's."}, "notes": ["The gradients are for atoms at rest. Vzz is the tensor's principal value of largest size. A coupling is the size of eQVzz/h, for the isotope's tabulated quadrupole moment Q (Stone, IAEA, INDC(NDS)-0833, 2021). A site's number counts its element's sites in the structure's order.", "Spin–orbit coupling is left out, which can move the gradients at and beside Pt. In our tests it moved some heavy elements' by next to nothing, and Bi's in Bi₂Se₃ by over half."], "caution": "Some of these results are doubtful; see the notes after them.", "structure": {"cell": {"a": 7.438, "b": 4.613, "c": 22.361, "beta": 90.52}, "sites": [["Ba", "2m", 0.2847, 0, 0.8943], ["Ba", "2m", 0.3007, 0, 0.2345], ["Ba", "2m", 0.3047, 0, 0.5697], ["Ba", "2n", 0.1928, 0.5, 0.4005], ["Ba", "2n", 0.2131, 0.5, 0.0644], ["Sr", "2n", 0.2016, 0.5, 0.7327], ["Pt", "1a", 0, 0, 0], ["Pt", "1h", 0.5, 0.5, 0.5], ["Pt", "2m", 0.006, 0, 0.6687], ["Pt", "2n", 0.4929, 0.5, 0.8314]], "relaxed_in": "r²SCAN", "starting_structure": "a calculated one from the Alexandria database"}, "values": {"sites": {"Ba1": {"Vzz_1e21_V_per_m2": 4.64, "asymmetry": 0.95, "isotope": "137Ba", "quadrupole_coupling_size_MHz": 26.5, "highest_NQR_line_MHz": 15.1}, "Ba2": {"Vzz_1e21_V_per_m2": 4.71, "asymmetry": 0.86, "isotope": "137Ba", "quadrupole_coupling_size_MHz": 26.9, "highest_NQR_line_MHz": 15.0}, "Ba3": {"Vzz_1e21_V_per_m2": 5.68, "asymmetry": 0.75, "isotope": "137Ba", "quadrupole_coupling_size_MHz": 32.4, "highest_NQR_line_MHz": 17.7}, "Ba4": {"Vzz_1e21_V_per_m2": 6.1, "asymmetry": 0.63, "isotope": "137Ba", "quadrupole_coupling_size_MHz": 34.8, "highest_NQR_line_MHz": 18.5}, "Ba5": {"Vzz_1e21_V_per_m2": 5.73, "asymmetry": 0.73, "isotope": "137Ba", "quadrupole_coupling_size_MHz": 32.7, "highest_NQR_line_MHz": 17.7}, "Sr": {"Vzz_1e21_V_per_m2": 5.07, "asymmetry": 0.64, "isotope": "87Sr", "quadrupole_coupling_size_MHz": 37.4, "highest_NQR_line_MHz": 6.02}, "Pt1": {"Vzz_1e21_V_per_m2": 5.84, "asymmetry": 0.6, "Vzz_axis": "along b"}, "Pt2": {"Vzz_1e21_V_per_m2": 5.0, "asymmetry": 0.94, "Vzz_axis": "along b"}, "Pt3": {"Vzz_1e21_V_per_m2": -8.2, "asymmetry": 0.07, "Vzz_axis": "at 49° to its shortest bond (to Sr)"}, "Pt4": {"Vzz_1e21_V_per_m2": 7.24, "asymmetry": 0.35, "Vzz_axis": "along b"}}}, "ground_state": {"method": "r²SCAN", "program": "dft", "energy_above_hull_meV_per_atom": 4, "magnetic_order": "none"}, "notes_on_the_results": {"notes": ["By Löwdin's projections in the DFT code, Pt1's d orbitals hold 9.21 electrons, and dxy + dx²−y² − (dxz + dyz)/2 − dz² is −0.01, with z along the axis of Vzz; Pt3's d orbitals hold 9.22 electrons, and dxy + dx²−y² − (dxz + dyz)/2 − dz² is −0.01, with z along the axis of Vzz; Pt4's d orbitals hold 9.22 electrons, and dxy + dx²−y² − (dxz + dyz)/2 − dz² is 0.00, with z along the axis of Vzz. These counts move charge from anions to cations, so they compare only between sites with like neighbours, and to about 0.03 electron. A positive imbalance makes Vzz more positive, but uneven p orbitals, which aren't counted, often outweigh it.", "The gradient at Pt1, Pt2, Pt3 and Pt4 is what is left of large parts that cancel.", "At Ba1, Ba2, Ba3, Ba4, Ba5 and Sr, a coarser mesh of k-points may change the gradient by up to a quarter, or by 0.04 × 10²¹ V/m² where it is small.", "We haven't compared a gradient at Pt1, Pt2, Pt3 and Pt4 with measurement, so the known error doesn't cover it.", "Where the asymmetry is near 1, Vzz's sign and axis say little."]}, "run_times": {"this_property": ["r²SCAN single point with electric field gradients (18 atoms, 252 k-points): 2.2 min on 16 vCPUs (Intel Xeon).", "r²SCAN single point with electric field gradients on a coarser k-mesh as a check (18 atoms, 140 k-points): 2.4 min on 4 vCPUs (Intel Xeon).", "r²SCAN single point (18 atoms, 140 k-points): 59 s on 16 vCPUs (AMD EPYC).", "Together these used 61 vCPU-minutes."]}}